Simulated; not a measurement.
{"material": "amorphous SiO₂/largely crystalline HfO₂ with an oxide layer of 75% Mg and 25% B", "family": "dipole layers between amorphous silica and largely crystalline hafnia", "design": {"dopant": "Mg", "codopant": "B", "share": 25}, "added_cations_1e14_per_cm2": {"B": 1.81, "Mg": 5.44}, "method": "Learned potentials made this structure. NEP89 quenched the two films, and PET-MAD relaxed them, and then, with every mass set to 25 u, melted the middle of the stack at 5000 K, held it at 3200 K for 4.5 ps, cooled it to 1400 K in 9 ps and then to 100 K, and relaxed it. r²SCAN at 500 eV (PAW, Γ point, dipole correction) then relaxed it for up to 12 steps, towards 0.12 eV/Å. Atoms tagged 0 stayed where the potentials put them, and those tagged 2 moved as one body. The undoped stacks' and crystalline oxides' values were calculated beforehand in the DFT code, with the same PAW files. A threshold shift is the vacuum step of a blank, which is the same stack with a layer of HfO₂, less this stack's.", "check_against_measurements": "This method missed its check: for six elements, differences between mean shifts were 0.32 V off, where 0.25 was allowed and predicting no change gives 0.44. That supports a large change's direction, and not its size. The other quantities are unchecked.", "limits": "There is no silicon channel, gate metal or fixed charge, and the layer was put at the interface by hand. The potentials have no explicit long-range electrostatics. PET-MAD's energies favour large dipoles more than r²SCAN's do, so it probably exaggerates differences between layers. The slab's free faces can set its gap. The melt's height is fixed by an assumed volume for each oxide, which the added thickness mostly repeats.", "note": "This is one small glass. Its step scatters from glass to glass by 0.6 to 1.2 V, depending on the layer, so only the mean of many is a prediction. A state's shares are as the DFT code divides it among the atoms, and another division would give other shares.", "zero_of_the_shifts": "The blank only adds HfO₂ to HfO₂, which should shift nothing, yet its vacuum step lies 0.26 ± 0.05 V from that of the stack with no layer, for an unknown cause. So the zero of these shifts is unsure by about that much, and those from the blank were mostly more negative than the measured ones. This layer's mean shift is negative from the blank and positive from the stack with no layer, so the calculation doesn't show which way it moves a threshold.", "threshold_shift_of_all_cells_V": {"mean": -0.248, "standard_error": 0.075, "cells": 127, "mean_from_the_stack_with_no_layer": 0.017}, "r2SCAN": {"vacuum_step_hafnia_less_silica_eV": -1.421, "slab_gap_eV": 4.105, "highest_filled_state_shares": {"O": 0.94, "Si": 0.04, "Hf": 0.0, "Mg": 0.02, "B": 0.0}, "lowest_empty_state_shares": {"O": 0.4, "Si": 0.0, "Hf": 0.6, "Mg": 0.0, "B": 0.0}, "threshold_shift_V": -0.965, "largest_force_left_eV_per_angstrom": 0.059, "dopants": {"B": {"effective_coordination_number": 2.98, "oxygen_bond_angstrom": 1.375, "share_of_its_oxygens_on_Si": 0.5, "share_of_its_oxygens_on_Hf": 0.33}, "Mg": {"effective_coordination_number": 4.37, "oxygen_bond_angstrom": 2.028, "share_of_its_oxygens_on_Si": 0.5, "share_of_its_oxygens_on_Hf": 0.71}}, "Si_O_Si_bridges": 41, "oxygens_on_one_Si": 14, "O_O_bonds": 0}, "structure_from_the_learned_potentials": {"cell_angstrom": [10.5, 10.5, 28.0], "elements": "O Si Si Si O O O Si O O O Si Si O Si O Si Si Si O Si O O Si O O O Si Si O O O O O Si O O Si O O Si O O O O Si O O Si O O O O Si O Si O O O Si Si O O Si O O O O O O O O Hf O O Hf O O O O Hf O O Hf Hf O Hf O O O Hf O Hf O O O O O Hf O Hf O O O Hf O O Hf O O Hf Hf O O Hf O O O O Hf Hf O O O O Hf O Hf O O Hf O O O Hf O O O Hf O Hf O O Hf Mg Mg Mg O Mg O O Mg O O O O B O B Mg O", "tags": "11100011111001000110111001011001110001011000001100101011000001110010000121212211121221122211111221212111221211112122221122111122221211222222112111111111111111111", "positions_angstrom": [[3.394, 10.137, 13.383], [3.165, 4.223, 11.067], [6.461, 7.281, 9.066], [1.159, 3.825, 5.893], [6.919, 7.622, 5.909], [6.469, 1.469, 6.13], [10.105, 4.197, 9.85], [9.084, 3.717, 11.017], [7.89, 7.824, 11.636], [7.525, 10.392, 10.842], [9.057, 9.145, 15.094], [8.874, 3.632, 6.219], [10.361, 4.846, 8.394], [8.082, 2.542, 10.449], [3.841, 4.795, 5.697], [1.033, 4.197, 7.48], [7.846, 0.888, 6.808], [8.255, 0.993, 9.912], [3.361, 9.838, 10.108], [4.77, 3.497, 5.298], [7.362, 6.259, 11.522], [9.861, 0.766, 10.054], [10.34, 7.136, 13.764], [8.081, 8.376, 6.793], [1.217, 0.791, 8.13], [9.985, 3.051, 12.229], [1.856, 8.238, 7.311], [10.398, 8.696, 14.245], [0.537, 10.462, 9.314], [8.982, 2.022, 6.512], [10.392, 9.069, 8.763], [2.013, 3.191, 11.654], [5.846, 8.363, 10.117], [0.994, 2.444, 14.096], [2.26, 1.358, 7.027], [3.602, 4.779, 7.296], [3.718, 9.927, 8.521], [6.806, 9.013, 11.296], [2.317, 4.683, 5.105], [4.03, 4.535, 12.438], [4.699, 0.048, 12.515], [7.567, 8.204, 8.352], [1.594, 2.268, 5.879], [10.159, 4.002, 5.267], [4.715, 6.122, 5.376], [6.066, 3.047, 6.181], [2.634, 5.605, 10.537], [3.285, 8.481, 10.931], [0.318, 7.854, 7.786], [0.245, 6.421, 8.56], [1.742, 10.261, 10.396], [8.157, 9.908, 6.252], [9.431, 1.238, 15.469], [4.162, 3.597, 8.239], [5.805, 9.335, 12.515], [0.976, 3.517, 12.863], [7.372, 3.883, 5.657], [3.384, 2.216, 7.84], [7.768, 0.681, 8.393], [3.17, 9.232, 7.144], [5.41, 7.195, 6.385], [4.082, 3.61, 9.848], [6.974, 6.04, 9.95], [8.928, 10.353, 16.18], [5.585, 6.609, 7.9], [2.811, 0.039, 6.251], [4.27, 0.372, 10.953], [9.612, 7.793, 6.666], [8.996, 4.578, 7.541], [4.389, 8.449, 6.453], [5.712, 3.369, 7.753], [2.063, 7.236, 12.988], [4.448, 10.477, 22.467], [9.745, 3.981, 15.669], [5.921, 10.478, 21.082], [3.279, 10.411, 18.74], [3.156, 8.735, 22.839], [8.441, 6.976, 20.887], [7.947, 1.495, 13.362], [6.672, 3.364, 13.271], [0.452, 2.64, 16.233], [8.444, 3.477, 20.888], [7.45, 8.703, 19.183], [4.448, 3.478, 22.469], [7.032, 5.23, 21.373], [1.882, 8.81, 19.211], [7.93, 3.219, 15.037], [5.916, 6.979, 21.079], [0.349, 1.727, 22.89], [0.349, 8.729, 22.892], [5.917, 5.054, 17.025], [7.056, 4.992, 15.161], [8.682, 3.52, 18.826], [7.414, 1.702, 19.171], [1.976, 5.275, 19.297], [3.195, 10.478, 20.881], [5.596, 8.726, 22.895], [9.896, 7.418, 17.636], [9.7, 3.477, 22.47], [9.678, 5.196, 18.75], [1.782, 5.232, 21.368], [1.823, 3.819, 17.106], [6.439, 2.0, 15.525], [4.408, 5.456, 18.4], [1.786, 1.73, 21.366], [0.664, 6.981, 21.077], [4.793, 8.749, 15.874], [7.036, 1.728, 21.375], [4.851, 3.125, 17.74], [7.453, 10.365, 16.901], [5.923, 8.837, 17.36], [8.313, 6.833, 18.732], [5.92, 3.479, 21.082], [7.47, 3.548, 17.185], [1.785, 8.73, 21.365], [0.669, 10.479, 21.076], [0.347, 5.229, 22.892], [5.594, 5.229, 22.895], [6.068, 6.249, 12.496], [3.113, 3.646, 18.637], [9.698, 6.978, 22.469], [8.446, 10.472, 20.889], [7.167, 5.158, 19.238], [6.778, 6.927, 17.3], [5.067, 0.272, 17.956], [6.255, 1.765, 17.425], [3.193, 3.48, 20.885], [9.703, 10.476, 22.468], [8.407, 5.23, 22.843], [8.409, 1.73, 22.844], [0.897, 8.709, 17.331], [3.153, 5.234, 22.838], [4.474, 8.517, 18.749], [2.473, 1.753, 19.159], [7.034, 8.728, 21.372], [3.189, 6.987, 20.883], [0.668, 3.48, 21.077], [3.157, 1.731, 22.838], [4.445, 6.98, 22.468], [5.597, 1.728, 22.895], [3.229, 6.953, 18.794], [2.36, 10.247, 17.008], [8.407, 8.727, 22.845], [5.436, 4.876, 13.814], [3.52, 6.774, 11.716], [3.141, 9.509, 15.254], [8.452, 10.436, 18.929], [8.4, 5.021, 11.733], [1.935, 9.178, 12.309], [0.162, 9.788, 13.067], [10.037, 2.366, 17.999], [0.706, 5.577, 17.641], [4.581, 5.15, 15.565], [9.864, 10.126, 17.504], [5.489, 1.376, 12.954], [0.97, 5.083, 13.277], [0.996, 6.474, 13.328], [2.032, 7.014, 17.22], [6.699, 1.965, 13.149], [9.88, 1.132, 13.361], [1.152, 8.848, 15.285]]}, "structure_after_r2SCAN": {"cell_angstrom": [10.5, 10.5, 28.0], "elements": "O Si Si Si O O O Si O O O Si Si O Si O Si Si Si O Si O O Si O O O Si Si O O O O O Si O O Si O O Si O O O O Si O O Si O O O O Si O Si O O O Si Si O O Si O O O O O O O O Hf O O Hf O O O O Hf O O Hf Hf O Hf O O O Hf O Hf O O O O O Hf O Hf O O O Hf O O Hf O O Hf Hf O O Hf O O O O Hf Hf O O O O Hf O Hf O O Hf O O O Hf O O O Hf O Hf O O Hf Mg Mg Mg O Mg O O Mg O O O O B O B Mg O", "tags": "11100011111001000110111001011001110001011000001100101011000001110010000121212211121221122211111221212111221211112122221122111122221211222222112111111111111111111", "positions_angstrom": [[3.374, 9.952, 13.34], [3.094, 4.187, 11.011], [6.489, 7.249, 9.07], [1.159, 3.825, 5.893], [6.919, 7.622, 5.909], [6.469, 1.469, 6.13], [10.142, 4.106, 9.8], [9.147, 3.649, 10.978], [8.024, 7.843, 11.532], [7.5, 10.392, 10.847], [8.956, 9.04, 15.072], [8.874, 3.632, 6.219], [10.361, 4.846, 8.394], [8.081, 2.525, 10.436], [3.841, 4.795, 5.697], [1.033, 4.197, 7.48], [7.846, 0.888, 6.808], [8.241, 0.977, 9.91], [3.337, 9.785, 10.09], [4.77, 3.497, 5.298], [7.536, 6.252, 11.506], [9.848, 0.746, 10.055], [10.141, 7.009, 13.783], [8.081, 8.376, 6.793], [1.217, 0.791, 8.13], [10.08, 2.924, 12.129], [1.856, 8.238, 7.311], [10.281, 8.591, 14.207], [0.531, 10.465, 9.31], [8.982, 2.022, 6.512], [10.392, 9.069, 8.763], [2.215, 3.076, 11.857], [5.86, 8.318, 10.124], [0.96, 2.354, 14.115], [2.26, 1.358, 7.027], [3.602, 4.779, 7.296], [3.718, 9.927, 8.521], [6.848, 8.967, 11.276], [2.317, 4.683, 5.105], [3.974, 4.966, 12.197], [4.707, -0.107, 12.526], [7.567, 8.204, 8.352], [1.594, 2.268, 5.879], [10.159, 4.002, 5.267], [4.715, 6.122, 5.376], [6.066, 3.047, 6.181], [2.208, 5.321, 10.365], [3.172, 8.382, 10.808], [0.318, 7.854, 7.786], [0.245, 6.421, 8.56], [1.737, 10.281, 10.399], [8.157, 9.908, 6.252], [9.386, 1.118, 15.395], [4.162, 3.597, 8.239], [5.864, 9.235, 12.526], [0.995, 3.416, 12.883], [7.372, 3.883, 5.657], [3.384, 2.216, 7.84], [7.768, 0.681, 8.393], [3.17, 9.232, 7.144], [5.41, 7.195, 6.385], [4.107, 3.634, 9.851], [7.055, 6.024, 9.952], [8.873, 10.264, 16.142], [5.585, 6.609, 7.9], [2.811, 0.039, 6.251], [4.291, 0.232, 10.97], [9.612, 7.793, 6.666], [8.996, 4.578, 7.541], [4.389, 8.449, 6.453], [5.712, 3.369, 7.753], [1.752, 7.199, 12.802], [4.443, 10.395, 22.416], [9.657, 3.88, 15.601], [5.916, 10.396, 21.031], [3.234, 10.323, 18.679], [3.151, 8.652, 22.788], [8.436, 6.894, 20.837], [7.885, 1.658, 13.293], [6.376, 3.353, 13.235], [0.361, 2.549, 16.194], [8.439, 3.395, 20.838], [7.429, 8.632, 19.134], [4.444, 3.395, 22.419], [7.028, 5.148, 21.322], [1.839, 8.724, 19.152], [7.821, 3.219, 14.98], [5.911, 6.896, 21.029], [0.344, 1.645, 22.839], [0.344, 8.646, 22.841], [5.823, 5.009, 16.939], [6.961, 4.977, 15.105], [8.605, 3.454, 18.768], [7.349, 1.639, 19.122], [1.938, 5.196, 19.24], [3.19, 10.396, 20.83], [5.591, 8.644, 22.844], [9.857, 7.332, 17.596], [9.695, 3.395, 22.419], [9.633, 5.104, 18.682], [1.777, 5.15, 21.317], [1.741, 3.721, 17.063], [6.409, 1.914, 15.471], [4.358, 5.374, 18.354], [1.781, 1.647, 21.316], [0.66, 6.898, 21.026], [4.786, 8.669, 15.816], [7.031, 1.645, 21.324], [4.764, 3.064, 17.614], [7.409, 10.312, 16.876], [5.891, 8.776, 17.316], [8.267, 6.753, 18.683], [5.915, 3.396, 21.032], [7.388, 3.507, 17.121], [1.78, 8.648, 21.314], [0.664, 10.397, 21.025], [0.342, 5.147, 22.841], [5.589, 5.147, 22.845], [6.383, 6.259, 12.602], [3.059, 3.56, 18.575], [9.693, 6.896, 22.418], [8.442, 10.389, 20.838], [7.137, 5.082, 19.203], [6.721, 6.856, 17.269], [5.017, 0.211, 17.915], [6.189, 1.71, 17.371], [3.188, 3.398, 20.834], [9.698, 10.393, 22.418], [8.402, 5.148, 22.792], [8.404, 1.648, 22.793], [0.856, 8.611, 17.276], [3.148, 5.152, 22.788], [4.429, 8.437, 18.678], [2.437, 1.668, 19.103], [7.029, 8.646, 21.322], [3.184, 6.905, 20.832], [0.663, 3.398, 21.026], [3.152, 1.648, 22.787], [4.44, 6.898, 22.417], [5.592, 1.645, 22.844], [3.186, 6.873, 18.746], [2.329, 10.134, 16.938], [8.402, 8.645, 22.795], [5.373, 5.004, 13.717], [3.018, 6.644, 11.45], [3.099, 9.353, 15.215], [8.414, 10.383, 18.877], [8.547, 4.982, 11.701], [1.827, 9.159, 12.259], [0.04, 9.701, 13.038], [9.924, 2.255, 17.937], [0.67, 5.496, 17.591], [4.498, 5.205, 15.48], [9.827, 10.03, 17.449], [5.436, 1.238, 13.0], [0.868, 4.993, 13.253], [0.772, 6.382, 13.261], [2.003, 6.933, 17.158], [6.562, 1.972, 13.135], [9.781, 1.069, 13.332], [1.067, 8.724, 15.216]]}, "run_times": ["melt and quench of 2 cells with the learned potential PET-MAD, 64 runs (161 atoms): 2,740 to 5,607 s each on 4 vCPUs (AMD EPYC, Intel Xeon).", "r²SCAN relaxation, 128 runs (161 atoms): 110 to 922 s each on 16 vCPUs (AMD EPYC, Intel Xeon).", "HSE06 single point, 4 runs (161 atoms): 529 to 701 s each on 16 vCPUs (AMD EPYC, Intel Xeon)."]}